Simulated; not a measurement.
{"formula": "Fe6IrGe", "space_group": "P4/mmm", "property": "optical response and colour of a metal", "method": {"name": "r²SCAN", "program": "dft", "known_error": "In our tests on 21 metals, its reflectance near 633 nm missed the measured one by 4 percentage points in the median, but by 19 to 28 in copper, TiN and AuAl₂, and in an earlier test by 38 in VN."}, "notes": ["The spectrum is that of independent particles, without local fields or spin–orbit coupling. The free electrons' damping isn't calculated, but taken as 0.1 eV. The transitions between bands are smeared by 0.1 eV, and their lifetimes, which would smooth peaks and dips, are left out.", "A reflectance is a flat surface's at normal incidence, and the colour is that of its mirror reflection in daylight. They and ε are means over polarisations. The film is free-standing and has that mean ε, and the sunlight is AM1.5G. The sphere is far smaller than the wavelength, and a value for a range is a mean over photon energy.", "These are the figures of the magnetic order that is given, and can change much with that order. The plasma energy and colour can be far off if the moments are false.", "The lowest plasmon is taken as the first energy at which ε₁ rises through zero with an ε₂ under 2, or under 5 if that zero is sharp. The strongest peak of energy loss can lie far higher. Over 8 eV ε₁ often grazes zero, so the plasmon can be many eV wide, and another zero could have counted. Its energy hasn't been tested against measurement.", "The remaining notes are on the crystal's structure and ground state.", "r²SCAN puts the magnetic metals Cr, Fe and Co too low in energy beside many of their compounds, so one that has been made can seem unstable, most of all where that element is among its competing phases.", "The magnetic orders were compared without spin–orbit coupling, which is strong on Ir, and can change which is lowest.", "r²SCAN can give a metal moments that are too large, or that the real one lacks, and can choose the wrong order."], "values": {"unscreened_plasma_energy_of_free_electrons_eV": 4.82, "polarisation_of_plasmon_and_onset": "none, as they are those of the mean ε", "lowest_plasmon_eV": 16.42, "interband_onset_eV": null, "reflectance_percent": {"450 nm": 54, "550 nm": 57, "633 nm": 62, "650 nm": 62}, "permittivity_at_633_nm": {"ε1": -6.9, "ε2": 23}, "interband_ε2": {"0.5 eV": 74, "0.75 eV": 59, "1 eV": 43, "1.25 eV": 38, "1.5 eV": 28, "2 eV": 21, "3 eV": 13, "5 eV": 7.8}, "plasmonic_quality_−ε1/ε2_at_633_nm": 0.3, "colour_CIELAB": {"L*": 81, "a*": 2, "b*": 4, "C*": 4}, "sunlight_absorbed_by_an_opaque_piece_percent": 37, "daylight_through_a_10_nm_film_percent": 23, "width_of_hyperbolic_range_eV": 0.0, "absorption_of_a_small_sphere_in_water_um2_per_um3": {"400 to 700 nm": 15, "700 to 1350 nm": 4.3}, "mean_interband_ε2_from_800_to_2500_nm": 47}, "structure": {"cell": {"a": 4.152, "c": 5.831}, "sites": [["Fe", "1a", 0, 0, 0], ["Fe", "1d", 0.5, 0.5, 0.5], ["Fe", "4i", 0, 0.5, 0.2507], ["Ir", "1b", 0, 0, 0.5], ["Ge", "1c", 0.5, 0.5, 0]], "relaxed_in": "r²SCAN", "starting_structure": "a calculated one from the Open Quantum Materials Database"}, "ground_state": {"method": "r²SCAN", "program": "dft", "energy_above_hull_meV_per_atom": 50, "magnetic_order": "ferromagnetic"}, "notes_on_the_results": {"notes": ["The mean ε₁ first rises through zero at 7.47 eV, but with an ε₂ of 5.2 that is too damped to count as a plasmon. The lowest zero that is sharp, or has little loss, is the plasmon at 16.42 eV.", "The mean ε₂ of the transitions between bands is already over 1 at 0.3 eV, the lowest energy that is looked at, so no onset is given. A clear window, in which it stays under 1 just above the plasmon, is looked for only where the plasmon lies under 5 eV.", "The absorption of a small sphere of it in water has no strong, clear peak between 0.5 and 5 eV, but rises to 63 μm² per μm³ by 5 eV. The sphere's plasmon needs ε₁ near −3.5 and a small ε₂.", "From 7.19 eV to 7.96 eV, ε₁ is negative for one polarisation and positive for another. But to count as hyperbolic it has to be larger in size than ε₂ in both, and no such range is 0.05 eV wide. Within that stretch it comes nearest at 7.91 eV, where ε is −0.31 + 5.9i across c and 0.31 + 6.3i along c."]}, "run_times": {"this_property": ["r²SCAN single point with independent-particle optics (8 atoms, 864 k-points, 144 bands, k·p interpolation between the k-points, spin-polarised): 6.3 min on 4 vCPUs (AMD EPYC)."]}}